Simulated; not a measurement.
{"formula": "PtAuIn4", "space_group": "P4/mmm", "property": "Bader charges", "method": {"name": "r²SCAN, with Bader's analysis of the density", "program": "our DFT code", "known_error": "In our tests on over 100 crystals, our DFT code's and VASP's mean charges of an element differed by 0.01 e in the median, and by about 0.3 e at most, in perchlorates, where our DFT code's match a calculation with all the electrons."}, "notes": ["A Bader charge is not an oxidation state: in a salt it's usually smaller, and in an alloy it also counts how the atoms share the space.", "Our own script averages the atoms' charges, and gives any maximum of the density on a bond between two like atoms of a non-metal or metalloid to those atoms.", "Electrons between the atoms, as in an electride, count as an atom's unless the density has a maximum there.", "The values leave out spin–orbit coupling."], "values": {"mean_charges_e": {"Pt": -1.35, "Au": -1.15, "In": 0.62}, "mean_basin_volumes_Å3": {"Pt": 25.8, "Au": 26.5, "In": 20.9}}, "structure": {"cell": {"a": 4.575, "c": 6.502}, "sites": [["Pt", "1a", 0, 0, 0], ["Au", "1d", 0.5, 0.5, 0.5], ["In", "4i", 0, 0.5, 0.2421]], "relaxed_in": "r²SCAN", "starting_structure": "a calculated one from the Alexandria database"}, "ground_state": {"method": "r²SCAN", "program": "our DFT code", "energy_above_hull_meV_per_atom": 1, "magnetic_order": "none"}, "run_times": {"this_property": ["Our DFT code, r²SCAN single point with Bader charges (6 atoms, 640 k-points): 18 s on 4 vCPUs (AMD EPYC)."]}}